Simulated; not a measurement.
{"formula": "FeOF", "space_group": "P4_2/m", "property": "lattice thermal conductivity", "of": {"temperature_K": 300}, "method": {"name": "the phonons' Boltzmann equation with three-phonon, four-phonon and isotope scattering but none by spins, and wave-like tunnelling between branches, on forces from r²SCAN+U", "program": "The DFT code, phono3py 4.13 and FourPhonon 1.3, with our own scripts for the force constants", "known_error": "In our test of r²SCAN near 300 K on 44 crystals that are bonded in three dimensions, it lay typically 13% above single crystals' measured values and 50% above polycrystals', and one in ten was off by a factor of 2. None of those was a metal or a magnet, or held hydrogen."}, "notes": ["The crystal is taken as perfectly ordered, and any mixing of its elements on one kind of site, as in a solid solution, would usually lower the conductivity, and greatly if their masses differ widely.", "The conductivity is a mean over directions, for the perfect lattice as it is at 0 K, whether or not that survives to this temperature.", "The force constants were fitted to the forces in 118 randomly displaced supercells, with Born charges found by perturbation theory with PBEsol+U, on the crystal as relaxed in that, with a U of 3.5 eV on Fe.", "The forces are those of the antiferromagnetic state that was calculated, at 0 K. Heat that the spins carry is left out, and so is their scattering of phonons. That scattering would lower the lattice's part, above all where the spins are disordered. In our test at 300 K, MnF₂, MnO and MnTe, and NiO and Fe₂O₃ with a U, came out at 0.7 to 1.4 times their measured conductivities, but Cr₂O₃ at 3.4 times.", "The strongest bonds set the cubic forces' share, which says little of a loosely held atom.", "The carriers' medians are weighted by the heat that each mode carries, and that of the free path needn't be the product of the other two. These medians follow whichever modes still carry the heat, so more scattering can raise them.", "Branches are counted from the lowest at each wavevector.", "The phonons' mesh has 735 wavevectors, and a listed mode's share of the heat is that of all its equivalent wavevectors together. The modes nearest Γ also stand for the longer waves that the mesh misses, so their shares, and those of the lowest frequencies, depend on the mesh.", "Tunnelling between branches is in the conductivity, and is left out of the shares of the heat and of the medians.", "The heat capacity and the diffusivity too are the vibrations' alone.", "Wavevectors q are in the reciprocal axes of the conventional cell.", "The remaining notes are on the crystal's structure and ground state.", "In our tests on oxides, the gap in r²SCAN with a U missed measured ones by 0.5 eV on average, and was about as often too wide as too narrow.", "r²SCAN+U can choose the wrong magnetic order, or give one to a crystal that really has none."], "values": {"conductivity_W_per_m_K": 8.0, "conductivity_by_axis_W_per_m_K": {"a": 6.4, "b": 6.4, "c": 11}, "isotopically_pure_conductivity_W_per_m_K": 8.0, "conductivity_in_100_nm_grains_W_per_m_K": 6.1, "conductivity_by_axis_within_one_100_nm_grain_W_per_m_K": {"a": 4.6, "b": 4.6, "c": 9.1}, "frequency_below_which_heat_is_carried_in_100_nm_grains_cm-1": {"50%": 123, "90%": 256}, "percent_of_heat_by_the_lowest_three_branches_in_100_nm_grains": 50, "lattice_thermal_diffusivity_mm2_per_s": 2.6, "isochoric_heat_capacity_MJ_per_m3_K": 3.02, "heat_carriers": {"median_free_path_nm": 15, "median_speed_km_per_s": 3.4, "median_lifetime_ps": 3.9, "percent_of_heat_capacity_that_carries_half_the_heat": 1.9}, "frequency_below_which_heat_is_carried_cm-1": {"50%": 100, "90%": 226}, "percent_of_heat_by_frequency_cm-1": {"0 to 50": 18, "50 to 100": 32, "100 to 150": 21, "150 to 200": 13, "200 to 250": 7, "250 to 300": 3, "300 to 350": 2, "over 350": 3}, "percent_of_heat_by_branch": {"1": 25, "2": 19, "3": 16, "4": 5, "5": 5, "6": 3, "7 to 36": 27}, "modes_that_carry_the_most_heat": [{"branch": 1, "at": "q = (1/7, 0, 0)", "equivalent_wavevectors": 4, "frequency_cm-1": 19, "speed_km_per_s": 2.7, "lifetime_ps": 160, "percent_of_heat": 4.8}, {"branch": 3, "at": "q = (0, 0, 1/15)", "equivalent_wavevectors": 2, "frequency_cm-1": 59, "speed_km_per_s": 8.0, "lifetime_ps": 22, "percent_of_heat": 2.9}, {"branch": 2, "at": "q = (1/7, 0, 0)", "equivalent_wavevectors": 4, "frequency_cm-1": 27, "speed_km_per_s": 3.7, "lifetime_ps": 46, "percent_of_heat": 2.6}, {"branch": 1, "at": "q = (1/7, 0, 1/15)", "equivalent_wavevectors": 8, "frequency_cm-1": 33, "speed_km_per_s": 3.4, "lifetime_ps": 31, "percent_of_heat": 2.5}, {"branch": 3, "at": "q = (1/7, 0, 1/15)", "equivalent_wavevectors": 8, "frequency_cm-1": 76, "speed_km_per_s": 6.9, "lifetime_ps": 7.0, "percent_of_heat": 2.4}, {"branch": 3, "at": "q = (1/7, 0, 0)", "equivalent_wavevectors": 4, "frequency_cm-1": 55, "speed_km_per_s": 7.3, "lifetime_ps": 10, "percent_of_heat": 2.3}, {"branch": 2, "at": "q = (1/7, 0, 1/15)", "equivalent_wavevectors": 8, "frequency_cm-1": 45, "speed_km_per_s": 4.2, "lifetime_ps": 14, "percent_of_heat": 1.8}, {"branch": 1, "at": "q = (1/7, 1/7, 1/15)", "equivalent_wavevectors": 8, "frequency_cm-1": 47, "speed_km_per_s": 3.7, "lifetime_ps": 19, "percent_of_heat": 1.7}], "heat_capacity_weighted_anharmonic_linewidth_percent_of_frequency": 2.1, "cubic_forces_at_classical_thermal_displacements_percent_of_harmonic": 15, "four_phonon_percent_of_heat_carrying_phonons_scattering": 7, "tunnelling_percent_of_conductivity": 5}, "structure": {"cell": {"a": 6.567, "c": 3.038}, "sites": [["Fe", "4j", 0.2267, 0.2371, 0], ["O", "4j", 0.2596, 0.9515, 0], ["F", "4j", 0.2638, 0.5537, 0]], "relaxed_in": "r²SCAN+U (U = 2.5 eV on Fe)", "starting_structure": "a calculated one from the Materials Project"}, "ground_state": {"method": "r²SCAN+U", "program": "dft", "energy_above_hull_meV_per_atom": 2, "magnetic_order": "antiferromagnetic"}, "notes_on_the_results": {"notes": ["The conductivity would be 7% higher without four-phonon scattering, and 1% lower in the relaxation-time approximation.", "Our own correction for the longest sound waves, which phono3py's mesh samples poorly, gives 11% of the conductivity.", "The grains' walls are taken to scatter every phonon. The conductivity in grains includes 0.43 W/(m K) of tunnelling, which was calculated again with the walls' scattering added to the modes' widths. The values by axis within one grain include tunnelling.", "Tunnelling isn't calculated again for the mean values without four-phonon scattering and with one isotope of each element, but is held at 0.42 W/(m K).", "By the fitted force constants, the lowest optical mode at Γ is 95 cm⁻¹, moving the atoms mostly perpendicular to c, with 82% of its kinetic energy on Fe and 11% on O; and the lowest mode of the waves that double the cell, at X, is 62 cm⁻¹, moving the atoms mostly perpendicular to c, with 69% of its kinetic energy on Fe, 19% on O and 12% on F. A mode can be low because its atoms are heavy, so these shares needn't show which atom is held most loosely.", "A separate calculation of its harmonic spectrum, by frozen waves, found no imaginary mode at its own wavevectors."]}, "run_times": {"this_property": ["Drawing of randomly displaced supercells: 2 s on 4 vCPUs (AMD EPYC).", "r²SCAN+U single point, 92 runs (spin-polarised): from 7 s (48 atoms, 2×2×2 k-mesh) to 52 s (60 atoms, 12 k-points) on 16 vCPUs, summing to 25 min.", "r²SCAN+U single point, 30 runs (spin-polarised): from 12 s to 43 s (both of those: 36 atoms, 2×2×2 k-mesh) on 4 vCPUs, summing to 13 min.", "PBEsol+U single point, 2 runs (12 atoms, spin-polarised): 9 s (72 k-points) and 20 s (300 k-points) on 4 vCPUs (AMD EPYC).", "PBEsol+U relaxation (12 atoms, 72 k-points, spin-polarised, 6 steps): 19 s on 4 vCPUs (Intel Xeon).", "PBEsol+U single point with band energies, 3 runs (12 atoms, 300 k-points, spin-polarised): from 9 s (bands at 54 k-points) to 13 s (bands at 156 k-points) on 16 vCPUs, summing to 33 s.", "PBEsol+U DFPT permittivity and Born charges with their ground state (12 atoms, 108 k-points, further k-points of its own for the field's response, spin-polarised): 38 s on 16 vCPUs (Intel Xeon).", "phono3py and FourPhonon, phonon Boltzmann transport with three-phonon scattering and randomly sampled four-phonon processes, after a fit of force constants to given forces (12 atoms, 735 three-phonon q-points): 3.1 min on 16 vCPUs (Intel Xeon).", "Together these used 8.8 vCPU-hours."]}}